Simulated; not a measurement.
{"formula": "Si2(CN2)N2", "space_group": "Aea2", "property": "point defect", "of": {"defect": "interstitial Si"}, "method": {"name": "r²SCAN supercell at one k-point, searched from several starting structures in PBEsol, relaxed in VASP, given its energies by single points in our DFT code, corrected for its size, and set against HSE06's band edges, with VASP's changes of energy in a larger supercell of 168 atoms", "program": "VASP 6.6.1 for the supercells' structures, with our DFT code for their energies, our DFT code for the band edges and the permittivity, and pydefect 0.10.1 for the correction", "known_error": "This sort of defect wasn't checked systematically, but donors' levels deeper than 0.1 eV were 0.4 eV from measured ones on average, and anion vacancies' 0.6 eV; formation energies were 0.5 eV off for Schottky and Frenkel pairs, nearly all in halides, and a like calculation of neutral oxygen vacancies was 0.8 eV off; those tests had no larger supercell. All those tests but the oxygen vacancies' had VASP's energies for the supercells, and not our DFT code's. The cells weren't relaxed again in our DFT code, which would usually change the energies only slightly. A capture's relaxation and emission peak are more sensitive to that."}, "notes": ["Charges from +4 to −2 were calculated, in a supercell of 84 atoms whose images lie 10.9 Å apart. There, at one mean-value k-point, away from Γ, VASP relaxed 48 defect structures with PBEsol, and then, with r²SCAN, the best at each charge that the defect held. A relaxation stops, often at its first step in the second functional, once it is predicted to gain under 4 meV more in the first or 8 meV in the second, and that gain is counted. One that runs out of steps may have up to 50 meV left. The size correction (after Kumagai and Oba) uses a static permittivity of 4.9 to 8.8 by axis.", "The remaining notes are on the crystal's structure and ground state.", "The gap in r²SCAN is typically 20 to 30% too narrow, by our tests."], "caution": "Some of these results are doubtful; see the notes after them.", "values": {"host_band_gap_eV": 5.77, "stable_charges": [4, 2, 0, -1, -2], "further_charges_may_be_stable": true, "transition_levels": [{"charges": "+4/+2", "above_valence_band_eV": 0.38, "below_conduction_band_eV": 5.39}, {"charges": "+2/0", "above_valence_band_eV": 2.35, "below_conduction_band_eV": 3.42}, {"charges": "0/-1", "above_valence_band_eV": 3.29, "below_conduction_band_eV": 2.48}, {"charges": "-1/-2", "above_valence_band_eV": 4.59, "below_conduction_band_eV": 1.18}], "formation_energy_with_fermi_level_at_valence_band_top_eV": {"+4": 1.18, "+3": 1.6, "+2": 1.94, "+1": 4.4, "0": 6.64, "-1": 9.93, "-2": 14.52}, "formation_energy_with_fermi_level_in_mid_gap_eV": 6.64, "growth_for_these_energies": {"chemical_potentials_from_elements_at_0_K_eV": {"Si": -2.99}, "in_equilibrium_with": ["the phases into which the crystal would decompose, in its place", "elemental C", "solid Si₃N₄ from the Materials Project"]}, "unpaired_electrons": {"+4": 0, "+2": 0, "0": 0, "-1": 1, "-2": 0}, "capture_of_a_carrier": {"charge_before": -1, "captures": "hole", "zero_phonon_line_eV": 3.29, "relaxation_energy_eV": 0.94, "mean_phonon_energy_meV": null, "huang_rhys_factor": null, "classical_barrier_to_nonradiative_capture_eV": null, "emission_peak_if_radiative_eV": 2.35, "emission_width_at_300_K_eV": 0.67}}, "structure": {"cell": {"a": 5.469, "b": 13.925, "c": 4.85}, "sites": [["Si", "8b", 0.0971, 0.2023, 0], ["C", "4a", 0, 0, 0.0489], ["N", "8b", 0.0286, 0.0856, 0.0551], ["N", "8b", 0.1257, 0.2281, 0.6543]], "relaxed_in": "r²SCAN", "starting_structure": "a calculated one from the Materials Project"}, "ground_state": {"method": "r²SCAN", "program": "our DFT code", "energy_above_hull_meV_per_atom": 85, "magnetic_order": "none"}, "notes_on_the_results": {"notes": ["Aligned by the mean electrostatic potential, HSE06's valence-band top lies 0.60 eV below r²SCAN's, and its conduction-band bottom 0.24 eV above r²SCAN's, whose gap is 4.93 eV with the supercell's settings. Unless it is said below, a deep level stays put while those edges move, so its depth changes by that edge's shift.", "The formation energies and levels are from single points in our DFT code with r²SCAN, at the same k-point, on the structures that VASP relaxed: the perfect cell's and the defect's at charges of +4, +3, +2, +1, 0, −1 and −2. The elements' energies are our DFT code's too, as the chemical potentials are. The structures, the spins, the orbitals that decide which states count, the changes in the larger supercell and the relaxation that follows a capture are VASP's. So are r²SCAN's own gap and band edges above, and the energy by which the perfect crystal traps a carrier, which therefore compares only roughly with the energies here.", "With r²SCAN, VASP also relaxed the states that are stable or nearly so in a larger supercell, of 168 atoms whose images lie 13.9 Å apart, and corrected them likewise. That changed their energies by +0.06 eV at +4, −0.06 eV at +3, +0.04 eV at +2, +0.03 eV at +1, 0.00 eV at 0, +0.02 eV at −1 and −0.01 eV at −2. The results include those changes, while the structures, the relaxation that follows a capture and any other state's energy are the first cell's. Counting from the valence-band top, the first cell alone gave (+4/+2) at 0.39 eV; (+2/0) at 2.37 eV; (0/−1) at 3.27 eV; (−1/−2) at 4.62 eV.", "The level (+4/+2) takes more than one electron at once, but there the charge +3 lies 0.04 eV higher, so near that a negative U isn't shown. The level (+2/0) takes more than one electron at once (negative U), and there the charge +1 lies 0.11 eV higher.", "At a charge of +2, it has 3 N at 1.96 to 2.05 Å. At a charge of +4, it has 5 N at 1.80 to 1.96 Å, and 2 N atoms have moved 0.8 to 0.9 Å towards it. At a charge of 0, it has 1 N at 1.83 Å and 1 C at 1.85 Å. At a charge of −1, with one unpaired electron and 45% of the atoms' spin on one Si, it has 2 N at 1.78 to 1.82 Å and 1 C at 1.94 Å. At a charge of −2, it has 2 N at 1.85 to 1.89 Å and 1 C at 1.92 Å.", "By these energies the crystal can't form from N₂ at 1000 K and 1 bar (−1.03 eV for N), so, of the growths that its competing phases allow, the one that needs the least of that gas is taken, whether or not it is the best. These energies put the crystal 82 meV per atom above its competing phases of other formulas, so it is taken as level with them, which narrows the chemical potentials' range or fixes them. From its element at 0 K, whatever else that would form, it costs 2.99 eV less.", "At a charge of −1 the defect can capture a hole from the valence-band top, which frees 3.29 eV. The atoms then move, and give 0.94 eV to phonons, so the emission peaks at 2.35 eV. Of that relaxation, 0.26 eV is the correction for the cell's size, mostly for the ions' polarisation beyond it. The motion and its forces are only those within the cell. By the forces that set off that motion, the phonons' mean energy is 79 meV, and so the Huang–Rhys factor is 12. That makes the band 0.64 eV wide at half its height in the cold, and 0.67 eV at 300 K. The two states' parabolas cross 1.5 eV up, which is the classical barrier to capture without light. Any error in HSE06's gap passes into these energies. The atoms' path between the two charges isn't known, so the phonons' energy, the Huang–Rhys factor and the barrier can't be trusted. The hole is taken from its band's edge, though by this method it first traps itself in this crystal, by 0.30 eV, which would lower the zero-phonon line by as much. In our tests in GaN, this method's emission peaks were 0.15 to 0.9 eV too low.", "No growth is in equilibrium with so unstable a crystal. Its own atoms' chemical potentials are on average 0.08 eV higher than those that are used, and one element's may be several times that, which would shift the formation energies, but not the levels.", "The size correction reaches 5.2 eV in the first supercell, so the energy at a charge of +4, +3 and +2 is less sure. The level (+4/+2) lies inside r²SCAN's own valence band, and would leave the gap if it moved with that edge to HSE06's. By this method, the last hole at a charge of +4 is bound hardly more deeply, if at all, than one that traps itself in the perfect crystal, which gains 0.30 eV with its self-interaction avoided. So it may belong or pass to the host, and that charge may not be stable. By this method, the last electron at a charge of −2 is bound hardly more deeply, if at all, than one that traps itself in the perfect crystal, which gains 1.38 eV with its self-interaction avoided. So it may belong or pass to the host, and that charge may not be stable. Each charge's spin was chosen in PBEsol, at a k-point that splits degenerate levels, so a higher one may be the true one. Only its likeliest places were calculated, so a lower one may have been missed. Only the nearest neighbours are listed, so longer bonds may be left out. HSE06 often makes so wide a gap too narrow, by a few tenths of an eV or, in the widest, by over 2 eV, so levels may lie further from one edge or both than is given, and one just inside the true gap may be missed. The edges' error also passes into the formation energies of charged states, and of those with a shallow or localised carrier."]}, "run_times": {"this_property": ["Our DFT code, r²SCAN single point, 9 runs: from 8 s (14 atoms, 75 k-points) to 51 s (85 atoms, 1 k-point, spin-polarised, charged cell) on 4 vCPUs, summing to 4.6 min.", "Our DFT code, HSE06 single point with band energies (14 atoms, 36 k-points, bands at 5 k-points): 26 s on 16 vCPUs (AMD EPYC).", "Our DFT code, r²SCAN single point with band energies (14 atoms, 144 k-points, bands at 4 k-points): 12 s on 4 vCPUs (AMD EPYC).", "Our DFT code, r²SCAN DFPT Γ-point phonons, permittivity and Born charges with their ground state (14 atoms, 75 k-points, 75-point k-mesh for the density and further k-points of its own for the field's response): 12 s on 16 vCPUs (AMD EPYC).", "pydefect, finite-size charge corrections, 51 runs: 1 to 4 s each on 4 vCPUs, summing to 1.8 min.", "Its runs, timed or not, include those on the perfect crystal, and any on an element, but not those behind its hull of competing phases."]}}